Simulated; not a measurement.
{"formula": "V5Mo4Mn", "space_group": "P4/mmm", "property": "vacancy", "of": {"defect": "V vacancy", "site": ["V", "2g", 0, 0, 0.4015], "charge": 0}, "method": {"name": "r²SCAN supercell, relaxed in a fixed cell", "program": "dft", "known_error": "In 25 pure metals the vacancy's energy was 0.3 eV from the measured one on average and up to 1.1 eV off; no alloy or metallic compound was checked, and of magnetic compounds only two oxides, whose O vacancies were 0.3 and 0.9 eV too high."}, "notes": ["It is in a ferrimagnetic supercell of 100 atoms that repeats every 9.6 Å.", "In the compound the chemical potential of V is at most its element's, and wherever it is lower, the vacancy costs less by as much.", "An element's sites are numbered in the order in which the structure lists them.", "The remaining notes are on the crystal's structure and ground state.", "r²SCAN can give a metal moments that are too large, or that the real one lacks, and can choose the wrong order."], "structure": {"cell": {"a": 3.05, "c": 15.211}, "sites": [["V", "1a", 0, 0, 0], ["V", "2g", 0, 0, 0.2016], ["V", "2g", 0, 0, 0.4015], ["Mo", "2h", 0.5, 0.5, 0.1007], ["Mo", "2h", 0.5, 0.5, 0.3024], ["Mn", "1d", 0.5, 0.5, 0.5]], "relaxed_in": "r²SCAN", "starting_structure": "a calculated one from the Alexandria database"}, "values": {"formation_energy_with_its_atom_put_in_its_element_eV": 3.25, "the_same_with_no_atom_moved_eV": 3.42, "element_as": "bcc V (space group Im-3m)", "change_of_net_moment_muB": 2.4}, "ground_state": {"method": "r²SCAN", "program": "dft", "energy_above_hull_meV_per_atom": 22, "magnetic_order": "ferrimagnetic"}, "notes_on_the_results": {"notes": ["Of the sites that DFT relaxed, the cheapest is V3.", "Relaxing moves the nearest atoms: 4 Mn by 0.04 Å inwards; 4 Mo by 0.08 Å inwards; 6 V by 0.03 Å outwards on average.", "A learned potential (PET-OMat) gave DFT its first guesses, and found no other low minimum by pushing the atoms around this vacancy. Also relaxed: V2, 0.28 eV higher (its largest move is Mo's 0.08 Å); V1, 0.32 eV higher (its largest move is Mo's 0.08 Å). That comparison is only on the relaxation's coarser k-points."]}, "run_times": {"this_property": ["The learned potential PET-OMat, relaxations of a supercell with a vacancy (99 atoms, 3 defect positions): 86 s on 16 vCPUs (AMD EPYC).", "r²SCAN relaxation in a fixed cell, 4 runs (12 k-points, spin-polarised): from 1.7 min (99 atoms, 4 steps) to 6.3 min (99 atoms, 5 steps) on 16 vCPUs (AMD EPYC), summing to 15 min.", "r²SCAN single point, 4 runs (spin-polarised): from 38 s (10 atoms, 1,080 k-points) to 8.0 min (99 atoms, 12 k-points) on 16 vCPUs, summing to 13 min.", "r²SCAN single point (10 atoms, 120 k-points, spin-polarised): 59 s on 4 vCPUs (Intel Xeon).", "r²SCAN single point (99 atoms, 108 k-points, spin-polarised): 35 min on 32 vCPUs (Intel Xeon).", "Together these used 27 vCPU-hours.", "Its runs, timed or not, include those on the perfect crystal, but not any shared ones behind its element's energy."]}}